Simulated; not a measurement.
{"film": "amorphous In–Si–Zn oxide (In:Si:Zn = 3:1:2)", "defect": "one added H", "series": "Added H atoms in amorphous In–Si–Zn oxide (In:Si:Zn = 3:1:2), from site to site", "method": "Plane-wave PAW DFT in our DFT code, at the one k-point (¼, ¼, ¼) and at the film's own fixed lattice. r²SCAN found the structures, with the middle of a smooth cutoff at 330 eV in the searches and then at 540 eV. HSE06, DD-PBE0 and HISS are single points at those structures, at 510 eV. DD-PBE0 has 1/ε∞ = 0.282 of exact exchange, by the film's calculated ε∞, and HISS is a double range-separated hybrid. An even number of electrons was relaxed without spin, and then tested for a lower magnetic state in r²SCAN, but in the hybrids only at saddles with a narrow gap. \"HSE06, relaxed\" is no single point, but has each structure converged again in HSE06. At each charge DFT relaxed starting structures about the site, and for a full shell that stayed there a learned potential proposed more. The lowest form at the site was taken, which needn't be the lowest in the cell. Where hops were searched, it then settled, step by step, into any lower minimum that it reaches with its electrons kept, either over less than 0.2 eV or, if that minimum is no hop away, by a way no higher than its lowest hop. Values are for the settled form unless they say otherwise. H was searched throughout one sphere, of radius 3.5 Å about an O, so its forms lie at different places. At +1 it's a hydroxyl. At −1 it was searched as H⁻ on metal, and separately as a hydroxyl beside two electrons that metals trap within 4.2 Å of the H, and a level takes the lower of those in each method unless it says otherwise. That second search mostly began by drawing two metals together as the O between them made way, or by making room for a lone pair on any Sn, Sb or Ge. It had no learned potential, hops or settling, so how fast its form arises is unknown, and charge 0 wasn't started from it. A hop moves an O or H by over 1.5 Å to another site, or changes what an H is bonded to. It keeps any trapped electrons at every minimum and saddle on its way, and in r²SCAN has a barrier back of at least 0.15 eV. Its barrier is r²SCAN's highest saddle over the start, with no zero-point energy or correction for images. Where it has several, those within 0.1 eV of that one were tested too, and some lower ones, as where its prefactor is large. Its rate adds the waiting time over any of them that lengthens the wait by a quarter or more in some method. An untested one may still be the slowest. A rate is along that one way, and counts no time in any minimum but the start. A hop's end may fall further. A single hop may be undone, so these aren't the activation energies of diffusion. Climbing-image nudged elastic bands (NEBs) ran towards the likeliest neighbouring minima. A saddle was sought at each hump, and any that converged was relaxed down both sides, until saddles, or NEBs with no hump, joined the two ends, or a few rounds had run. The lowest hops found are given, with each sort of end in turn. Rates are from harmonic transition-state theory with quantum modes and no thermal expansion, times Skodje and Truhlar's tunnelling factor for a parabolic barrier. A prefactor is one saddle's rate divided by exp(−barrier/kT), so it includes the zero-point energy, which the barrier leaves out. Every method's rate has r²SCAN's prefactor, in which any other mode within 15 cm⁻¹ of zero counts as 15. The modes are the whole cell's, at the lower cutoff. Structures and charges are r²SCAN's. A metal counts as bonded to O and to H within 2.65 and 2.45 Å for In, 2.15 and 1.95 Å for Si and 2.5 and 2.25 Å for Zn. A bond to O is broken or made if it passes that by 0.15 Å on both sides. Coordinates are in Å from the O, the vacant site, the H or the middle of two H.", "film's_making": "The film is modelled by 6 cubic and periodic cells of 145 atoms, with no surface and no hydrogen of their own. They're fully oxidised (In at +3, Si at +4, Zn at +2), so no cation dopes them, and they have no carriers. A learned potential cooled each from a melt, at 30 K/ps from 1,900 to 700 K, at no pressure. Its cations began mixed at random, and cells so small can't show whether they would separate. r²SCAN relaxed the cells to zero pressure, though a cube keeps a shear stress, mostly of 1 to 2 GPa, and aged them: it put a vacancy (neutral, and +2) or a proton at each O, or a hydride beside each metal atom, relaxed, undid that and relaxed again, and kept forms that were over 0.04 eV lower with no O–O or metal–metal bond. A wider search can still find lower ones. A sputtered or ALD film isn't made so, and its structure may differ.", "known_errors": "A random sample of defects was repeated, across some tens of amorphous oxides of In or Sn with various other cations. At the same structures, 55 r²SCAN barriers differed in VASP by 0.04 eV (root mean square; 5% of their mean). Against the RPA at the same structures, 227 barriers differed by 14% of their mean in r²SCAN, 8% in HSE06, 7% in DD-PBE0 and 18% in HISS (root mean squares). On average r²SCAN's were 7% lower, and HISS's 7% higher. The following tests are of the same methods in amorphous In–Ga–Zn oxides, and not in this film. At 34 sites r²SCAN's search was repeated with twice the effort and another seed. Of their 50 lowest barriers, 37 stayed within 0.05 eV. The rest moved by a median of 24%, and three several-fold, mostly as the defect began in another form. At the full cutoff and with opposite finite differences, 12 hops' r²SCAN prefactors moved by 0.08 of a decade (root mean square; 20%), but the harmonic approximation itself wasn't tested. Converged again in cells eight times as large, in r²SCAN at the lower cutoff, 61 barriers moved by 0.10 eV (root mean square; 12% of their mean), and most where the defect rearranges the film widely. Nine more had saddles whose filled level lay over r²SCAN's conduction edge or within 0.3 eV of it, and at least four of those ionised. Even with their electrons kept at the defect, the nine fell by 25% on average (17% in HSE06 at those structures), and two by over 75%. ", "lab_check": "Nothing that this method gives for defects in this film has been checked against measurements. Against six measured amorphous oxides with Sn or Mg, HSE06's gaps were on average 31% too narrow, and HISS's and DD-PBE0's 12 and 15% off (root mean squares). What follows is of the same method in oxides of In, Ga and Zn alone. We found no measurement of single hops in a film, or of H⁻'s, so only H⁺'s long-range diffusion was tested. For H⁺ in crystalline In₂O₃, HSE06's diffusivity at 450 °C was 6 times the measured one, within our bar of 30 times, but its activation energy was 44% (0.21 eV) too high, which misses our bar of 25%. In amorphous InGaZnO₄, HSE06's diffusivity (a geometric mean of eight cells) was off from four measured ones by a factor of 12 (from the logarithms' root mean square), within the bar of 30, being about 12 times too low at 100 °C and 19 times too high at 400. Its activation energy was 54% (0.44 eV) over the slope through those four, which misses the bar of 25%, and the other methods' were 46 to 68% over. The search was widened after the first comparison, in which HSE06 had a factor of 14 and 61%. The four are from one study, by way of a later paper's figure, of films rich in H whose ratio we took to be 1:1:1, and don't lie on one line: deuterium's slope up to 200 °C is 0.89 eV, and H's from 300 °C is 1.29. In crystalline ZnO, where we set no bar as measured slopes disagree, HSE06's diffusivity at 300 °C was about 85 times two measured ones, which traps may lower. Models of films' anneals and transistors' drift that were built on like calculations have missed their tests against measurements.", "cell": {"atoms": "In30 Si10 Zn20 O85", "side_Å": 12.23, "film's_density_g/cm³": 5.81}, "site": "cell 5, site 90, an O that was chosen at random, apart from its cell's others", "charges": [{"charge": "+1", "start": {"hydrogen_is": "a hydroxyl", "hydrogen": [{"nearest_O_Å": 0.989, "next_O_Å": 1.64, "between_those_O_Å": 2.62, "nearest_O's_metals": "Zn at 1.97 Å (5 O), In at 2.06 Å (5 O)", "Bader_charge_e": 0.61}]}, "search": "16 relaxations at neighbouring places, 52 NEBs and 45 saddles, after pooling with another search in this cell", "hops": [{"hop": "the proton moves to another O", "saddles_on_the_way": 1, "H_moves_Å": [1.31], "film's_change": {"furthest_move": "O by 0.79 Å", "move_over_0.5_Å": "1 O, 2 In and 1 Zn", "bonds_broken": "1 Zn–O", "bonds_made": "2 In–O and 1 Zn–O"}, "saddle": {"its_unstable_mode_moves_most": "H", "hydrogen": [{"nearest_O_Å": 0.989, "next_O_Å": 1.92, "between_those_O_Å": 2.68, "nearest_O's_metals": "Si at 1.66 Å (4 O), In at 2.31 Å (6 O)", "Bader_charge_e": 0.64}], "atoms_within_3.5_Å_of_the_moving_H_xyz": "H 0.00 0.00 0.00; O 0.75 0.42 0.49; O -0.26 -0.35 -1.87; O -1.53 -1.31 0.33; Si 0.92 2.05 0.24; Si 0.32 -1.79 -1.64; O 1.28 -2.18 -0.39; In 1.59 -1.48 1.49; In -2.69 0.02 -0.64; O 0.71 2.55 -1.28; O -0.34 2.69 1.14; Zn -1.58 -1.12 2.28; Zn -0.31 1.35 -2.81; O -1.95 0.89 2.43; O 0.34 -1.09 3.16; O -2.13 1.66 -2.17; Si -0.92 2.08 2.64; O 2.37 2.41 0.85", "imaginary_wavenumber_cm⁻¹": 310}, "end": {"hydrogen_is": "a hydroxyl", "hydrogen": [{"nearest_O_Å": 1.037, "next_O_Å": 1.45, "between_those_O_Å": 2.48, "nearest_O's_metals": "Si at 1.65 Å (4 O), In at 2.31 Å (6 O)", "Bader_charge_e": 0.64}]}, "end_over_the_start_eV": {"r²SCAN": 0.7, "HSE06": 0.75, "DD-PBE0": 0.78, "HISS": 0.95}, "barrier_eV": {"r²SCAN": 0.89, "HSE06": 0.94, "DD-PBE0": 0.97, "HISS": 1.1, "HSE06, relaxed": 0.93}, "barrier's_range_across_methods": {"eV": 0.21, "percent_of_their_mean": 22}, "zero-point_change_eV": -0.06, "rates": {"100 °C": {"prefactor_THz": 170.0, "log10_of_the_rate_per_second": {"r²SCAN": 2.2, "HSE06": 1.5, "DD-PBE0": 1.2, "HISS": -0.6, "HSE06, relaxed": 1.7}, "range_in_decades": 2.8, "H's_rate_over_D's": 1.4}, "250 °C": {"prefactor_THz": 130.0, "log10_of_the_rate_per_second": {"r²SCAN": 5.5, "HSE06": 5.0, "DD-PBE0": 4.8, "HISS": 3.5, "HSE06, relaxed": 5.2}, "range_in_decades": 2.0, "H's_rate_over_D's": 1.3}, "400 °C": {"prefactor_THz": 120.0, "log10_of_the_rate_per_second": {"r²SCAN": 7.4, "HSE06": 7.0, "DD-PBE0": 6.8, "HISS": 5.8, "HSE06, relaxed": 7.1}, "range_in_decades": 1.6, "H's_rate_over_D's": 1.2}}, "notes": ["At the end, relaxing in HSE06 led to another structure, with a move of 0.7 Å, so that has no value."]}, {"hop": "the proton moves to another O", "saddles_on_the_way": 8, "at_the_highest": "a rearrangement on the way", "H_moves_Å": [3.26], "film's_change": {"furthest_move": "In by 1.36 Å", "move_over_0.5_Å": "2 In, 1 Si, 9 O and 1 Zn", "bonds_broken": "5 In–O, 1 Si–O and 2 Zn–O", "bonds_made": "8 In–O, 1 Si–O and 3 Zn–O"}, "saddle": {"its_unstable_mode_moves_most": "O", "hydrogen": [{"nearest_O_Å": 0.966, "next_O_Å": 1.86, "between_those_O_Å": 2.74, "nearest_O's_metals": "Zn at 1.98 Å (5 O), In at 2.10 Å (5 O)", "Bader_charge_e": 0.56}], "moving_O's_metals": "Zn at 1.98 Å (5 O), In at 2.10 Å (5 O)", "atoms_within_3.5_Å_of_the_moving_O_xyz": "O 0.00 0.00 0.00; H 0.28 -0.85 -0.37; Zn -0.18 -0.20 1.96; In -1.00 1.01 -1.55; O 0.68 -1.91 -1.84; O -0.73 1.76 1.97; O 2.35 1.41 -0.24; O -2.63 -0.87 -0.11; O 0.15 -2.21 1.73; O 0.96 0.61 -2.59; Si 1.77 -0.74 -2.26; In 2.93 -0.33 0.71; In -1.57 -2.18 -1.52; O 1.77 -0.19 2.54; O 2.96 -1.04 -1.21; O -2.14 -0.42 -2.59; O -2.37 2.38 -0.73", "imaginary_wavenumber_cm⁻¹": 52}, "end": {"hydrogen_is": "a hydroxyl", "hydrogen": [{"nearest_O_Å": 0.989, "next_O_Å": 1.74, "between_those_O_Å": 2.68, "nearest_O's_metals": "Zn at 2.01 Å (4 O), Zn at 2.04 Å (4 O), In at 2.44 Å (6 O)", "Bader_charge_e": 0.6}]}, "end_over_the_start_eV": {"r²SCAN": 0.06, "HSE06": 0.17, "DD-PBE0": 0.19, "HISS": 0.32, "HSE06, relaxed": 0.16}, "barrier_eV": {"r²SCAN": 1.1, "HSE06": 1.1, "DD-PBE0": 1.12, "HISS": 1.23}, "barrier's_range_across_methods": {"eV": 0.13, "percent_of_their_mean": 11}, "zero-point_change_eV": -0.05, "rates": {"100 °C": {"prefactor_THz": 73.0, "log10_of_the_rate_per_second": {"r²SCAN": -1.0, "HSE06": -1.0, "DD-PBE0": -1.3, "HISS": -2.7}, "range_in_decades": 1.7, "H's_rate_over_D's": 1.0}, "250 °C": {"prefactor_THz": 65.0, "log10_of_the_rate_per_second": {"r²SCAN": 3.2, "HSE06": 3.2, "DD-PBE0": 3.0, "HISS": 2.0}, "range_in_decades": 1.2, "H's_rate_over_D's": 1.0}, "400 °C": {"prefactor_THz": 63.0, "log10_of_the_rate_per_second": {"r²SCAN": 5.6, "HSE06": 5.5, "DD-PBE0": 5.4, "HISS": 4.6}, "range_in_decades": 0.9, "H's_rate_over_D's": 1.0}}, "notes": ["At the saddle, relaxing in HSE06 led to another structure, with a move of 0.8 Å, so that has no value."]}, {"hop": "the proton moves to another O", "saddles_on_the_way": 3, "H_moves_Å": [4.06], "film's_change": {"furthest_move": "In by 1.48 Å", "move_over_0.5_Å": "2 In and 4 O", "bonds_broken": "7 In–O and 1 Zn–O", "bonds_made": "6 In–O and 2 Zn–O"}, "saddle": {"its_unstable_mode_moves_most": "H", "hydrogen": [{"nearest_O_Å": 0.988, "next_O_Å": 1.81, "between_those_O_Å": 2.74, "nearest_O's_metals": "Si at 1.67 Å (4 O), In at 2.45 Å (6 O)", "Bader_charge_e": 0.59}], "atoms_within_3.5_Å_of_the_moving_H_xyz": "H 0.00 0.00 0.00; O 0.60 -0.35 -0.70; O -0.49 1.13 1.34; Si 1.69 0.91 -0.74; In -2.16 -0.09 1.02; O -0.37 -1.99 1.42; In 1.77 -1.72 0.96; O 0.95 2.29 -0.99; O 2.61 0.45 0.51; O -2.30 1.26 -0.80; In -0.98 2.71 0.05; O -0.76 -2.59 -1.57; O 2.74 0.59 -1.99; O -2.95 -1.82 0.30; Si -0.33 -1.84 -2.94; O 0.21 -0.52 3.45", "imaginary_wavenumber_cm⁻¹": 103}, "end": {"hydrogen_is": "a hydroxyl", "hydrogen": [{"nearest_O_Å": 0.987, "next_O_Å": 1.72, "between_those_O_Å": 2.65, "nearest_O's_metals": "Si at 1.65 Å (4 O), In at 2.58 Å (6 O)", "Bader_charge_e": 0.63}]}, "end_over_the_start_eV": {"r²SCAN": 1.11, "HSE06": 1.14, "DD-PBE0": 1.16, "HISS": 1.25, "HSE06, relaxed": 1.13}, "barrier_eV": {"r²SCAN": 1.64, "HSE06": 1.71, "DD-PBE0": 1.74, "HISS": 1.91, "HSE06, relaxed": 1.7}, "barrier's_range_across_methods": {"eV": 0.27, "percent_of_their_mean": 16}, "zero-point_change_eV": -0.08, "rates": {"100 °C": {"prefactor_THz": 530.0, "log10_of_the_rate_per_second": {"r²SCAN": -7.4, "HSE06": -8.4, "DD-PBE0": -8.8, "HISS": -11.0, "HSE06, relaxed": -8.2}, "range_in_decades": 3.6, "H's_rate_over_D's": 1.2}, "250 °C": {"prefactor_THz": 400.0, "log10_of_the_rate_per_second": {"r²SCAN": -1.2, "HSE06": -1.9, "DD-PBE0": -2.2, "HISS": -3.8, "HSE06, relaxed": -1.8}, "range_in_decades": 2.6, "H's_rate_over_D's": 1.1}, "400 °C": {"prefactor_THz": 350.0, "log10_of_the_rate_per_second": {"r²SCAN": 2.3, "HSE06": 1.8, "DD-PBE0": 1.5, "HISS": 0.3, "HSE06, relaxed": 1.8}, "range_in_decades": 2.0, "H's_rate_over_D's": 1.1}}}]}, {"charge": "−1", "start": {"hydrogen_is": "H on metal", "hydrogen": [{"nearest_O_Å": 2.428, "its_metals": "In at 1.99 Å (5 O), In at 2.01 Å (6 O)", "Bader_charge_e": -0.47}]}, "search": "42 relaxations at neighbouring places, 18 NEBs and 24 saddles", "ionising": "It can give electrons to the conduction band, as it becomes a hydroxyl. In r²SCAN the lowest such way found has its top 1.06 eV over the start. That is only an upper bound, and has no rate, since the band lies well over its true edge at this k-point.", "hops": [{"hop": "H moves among the metals", "saddles_on_the_way": 1, "H_moves_Å": [2.94], "film's_change": {"furthest_move": "O by 1.24 Å", "move_over_0.5_Å": "5 O and 2 In", "bonds_broken": "3 In–O and 2 Zn–O", "bonds_made": "3 In–O"}, "saddle": {"its_unstable_mode_moves_most": "H", "hydrogen": [{"nearest_O_Å": 2.179, "its_metals": "In at 1.67 Å (4 O), Zn at 2.04 Å (5 O)", "Bader_charge_e": -0.28}], "atoms_within_3.5_Å_of_the_moving_H_xyz": "H 0.00 0.00 0.00; In -0.79 -1.29 -0.71; Zn 1.99 0.41 -0.18; O 0.79 2.03 0.08; O -1.00 0.30 1.95; O 1.44 -0.73 -1.85; O 1.88 -0.81 1.41; In -0.93 2.23 1.36; Zn 0.65 -0.29 2.82; O -2.84 -0.97 -0.45; O -1.29 -1.20 -2.75; In 0.75 2.52 -1.94; O -0.65 -3.36 -0.18", "imaginary_wavenumber_cm⁻¹": 145}, "end": {"hydrogen_is": "H on metal", "hydrogen": [{"nearest_O_Å": 2.191, "its_metals": "In at 1.70 Å (4 O), Zn at 1.89 Å (4 O)", "Bader_charge_e": -0.35}]}, "end_over_the_start_eV": {"r²SCAN": 0.52, "HSE06": 0.42, "DD-PBE0": 0.38, "HISS": 0.33, "HSE06, relaxed": 0.42}, "barrier_eV": {"r²SCAN": 0.8, "HSE06": 0.68, "DD-PBE0": 0.66, "HISS": 0.63, "HSE06, relaxed": 0.67}, "barrier's_range_across_methods": {"eV": 0.17, "percent_of_their_mean": 25}, "zero-point_change_eV": 0.05, "rates": {"100 °C": {"prefactor_THz": 0.45, "log10_of_the_rate_per_second": {"r²SCAN": 0.8, "HSE06": 2.5, "DD-PBE0": 2.7, "HISS": 3.1, "HSE06, relaxed": 2.6}, "range_in_decades": 2.3, "H's_rate_over_D's": 0.9}, "250 °C": {"prefactor_THz": 0.7, "log10_of_the_rate_per_second": {"r²SCAN": 4.1, "HSE06": 5.3, "DD-PBE0": 5.5, "HISS": 5.7, "HSE06, relaxed": 5.4}, "range_in_decades": 1.6, "H's_rate_over_D's": 1.0}, "400 °C": {"prefactor_THz": 0.87, "log10_of_the_rate_per_second": {"r²SCAN": 5.9, "HSE06": 6.9, "DD-PBE0": 7.0, "HISS": 7.2, "HSE06, relaxed": 6.9}, "range_in_decades": 1.3, "H's_rate_over_D's": 1.0}}}, {"hop": "from H on metal to a hydroxyl", "saddles_on_the_way": 2, "H_moves_Å": [3.1], "film's_change": {"furthest_move": "In by 1.02 Å", "move_over_0.5_Å": "2 In and 7 O", "bonds_broken": "4 In–O and 3 Zn–O", "bonds_made": "3 In–O and 1 Zn–O"}, "saddle": {"its_unstable_mode_moves_most": "H", "hydrogen": [{"nearest_O_Å": 1.444, "next_O_Å": 2.69, "between_those_O_Å": 3.12, "nearest_O's_metals": "Zn at 2.05 Å (5 O), In at 2.15 Å (6 O), In at 2.17 Å (5 O)", "its_metals": "In at 1.80 Å (5 O), In at 2.29 Å (5 O)", "Bader_charge_e": -0.04}], "atoms_within_3.5_Å_of_the_moving_H_xyz": "H 0.00 0.00 0.00; O 0.56 -0.34 1.28; In -0.12 0.24 -1.77; In -1.53 0.07 1.70; Zn 1.58 -1.67 0.09; O -1.39 2.08 1.01; O 2.28 -0.35 -1.42; O -1.57 -2.13 1.54; O -0.89 2.59 -1.45; O 0.60 -2.96 -1.19; In 1.51 0.54 3.00; Si -2.10 2.67 -0.33; O -2.16 0.28 -2.70", "imaginary_wavenumber_cm⁻¹": 761}, "end": {"hydrogen_is": "a hydroxyl", "hydrogen": [{"nearest_O_Å": 0.969, "next_O_Å": 2.4, "between_those_O_Å": 2.85, "nearest_O's_metals": "Zn at 2.10 Å (5 O), In at 2.22 Å (6 O), In at 2.32 Å (5 O)", "Bader_charge_e": 0.57}], "trapped_electrons": {"of_the_highest_filled_level": "In with 3 O has 19% (and gains 0.96 e), In with 5 O has 6% (and gains 0.19 e)", "closest_of_those_metals": "In–In at 3.01 Å, against 3.74 in the perfect film"}}, "end_over_the_start_eV": {"r²SCAN": -0.47, "HSE06": -0.63, "DD-PBE0": -0.63, "HISS": -0.59, "HSE06, relaxed": -0.67}, "barrier_eV": {"r²SCAN": 0.81, "HSE06": 0.82, "DD-PBE0": 0.84, "HISS": 0.97, "HSE06, relaxed": 0.82}, "barrier's_range_across_methods": {"eV": 0.15, "percent_of_their_mean": 18}, "zero-point_change_eV": -0.06, "rates": {"100 °C": {"prefactor_THz": 88.0, "log10_of_the_rate_per_second": {"r²SCAN": 3.0, "HSE06": 2.9, "DD-PBE0": 2.6, "HISS": 0.9, "HSE06, relaxed": 2.8}, "range_in_decades": 2.1, "H's_rate_over_D's": 1.8}, "250 °C": {"prefactor_THz": 56.0, "log10_of_the_rate_per_second": {"r²SCAN": 5.9, "HSE06": 5.9, "DD-PBE0": 5.7, "HISS": 4.4, "HSE06, relaxed": 5.8}, "range_in_decades": 1.5, "H's_rate_over_D's": 1.5}, "400 °C": {"prefactor_THz": 47.0, "log10_of_the_rate_per_second": {"r²SCAN": 7.6, "HSE06": 7.6, "DD-PBE0": 7.4, "HISS": 6.4, "HSE06, relaxed": 7.5}, "range_in_decades": 1.1, "H's_rate_over_D's": 1.4}}}]}], "note_on_the_runs": "A run of rough relaxations has up to four, with the time of all and the steps of the longest.", "run_times": ["rough r²SCAN relaxations of a search, in our DFT code, 17 runs (146 atoms): 171 to 1,129 s each on 4 vCPUs (AMD EPYC, AMD EPYC 9755, Intel Xeon).", "rough r²SCAN bands, with their saddles and descents, in our DFT code, 70 runs (146 atoms): 168 to 6,992 s each on 4 vCPUs (AMD EPYC, AMD EPYC 9755, Intel Xeon).", "r²SCAN saddle search and single point, in our DFT code, 7 runs (146 atoms): 126 to 467 s each on 8 vCPUs (AMD EPYC, Intel Xeon).", "a rough r²SCAN saddle and its descents, in our DFT code, 2 runs (146 atoms): 209 to 246 s each on 4 vCPUs (AMD EPYC, Intel Xeon).", "single points in HSE06, DD-PBE0, HISS, with the search for lower states, in our DFT code, 10 runs (146 atoms): 34 to 92 s each on one H100.", "HSE06 saddle search and single point, in our DFT code, 5 runs (146 atoms): 25 to 53 s each on one H100.", "r²SCAN relaxation and single point, in our DFT code, 5 runs (146 atoms): 107 to 318 s each on 8 vCPUs (AMD EPYC, AMD EPYC 9755, Intel Xeon).", "HSE06 relaxation and single point, in our DFT code, 5 runs (146 atoms): 20 to 29 s each on one H100.", "the whole cell's rough r²SCAN force constants, by finite differences, in our DFT code, 7 runs (146 atoms): 118 to 179 s each on one H100.", "single points in r²SCAN, HSE06, DD-PBE0, HISS, with the search for lower states, in our DFT code, 2 runs (146 atoms): 40 to 48 s each on one H100."]}